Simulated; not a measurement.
{"formula": "HgInTeI", "space_group": "P3m1", "property": "orbital make-up of the electronic states", "method": {"name": "r²SCAN+rVV10, with Löwdin's projections of the states", "program": "our DFT code", "known_error": "In our tests on 61 crystals, our DFT code and VASP agreed within 0.05 eV on a centre and 1 point on a share nine times in ten, but another choice of orbitals often changes a share by 10 to 60% of itself, and typically moves a centre by 0.1 eV, or by 0.3 for an early metal's d and 0.7 for a metal's p."}, "notes": ["Our DFT code projects the states on free atoms' orbitals, made orthogonal by Löwdin's method, and our own script averages over energy, so counts and shares are approximate.", "A shell's centre is the mean energy of the middle 80% of its filled states, over all its element's atoms, and its marks are the means around their 10% and 90% points. Its count includes its share of the bonds, so a formally empty shell has one too.", "Energies are from the valence-band top, and states are counted down to −17 eV. A shell may have gaps between its marks, so its centre is a mean and needn't be a level. Weight in a distant band can pull a mark far out, and the centre too.", "The shares of the highest filled and the lowest empty state are means over any states that are degenerate with them. Those within 0.3 eV can differ, since a flatter band nearby can outweigh that state.", "The rest of the states lies in shells that aren't named, such as most elements' outer s, or in no orbital, as between the atoms. Most metals' empty p shells aren't projected on, so their neighbours' counts and shares take in part of that weight.", "These states are calculated without spin–orbit coupling, which would split Hg 5d, I 5p, In 5p and Te 5p.", "The remaining notes are on the crystal's structure and ground state.", "Without spin–orbit coupling, a narrow gap in r²SCAN+rVV10 of a compound of Sb, Te, Hg or Tl can be too wide as well as too narrow.", "With spin–orbit coupling a gap in r²SCAN+rVV10 is usually too narrow, so it needn't be nearer the real one than the gap without."], "values": {"filled_shells": {"Hg 5d": {"electrons_per_atom": 10.0, "centre_eV": -6.7, "lower_mark_eV": -7.1, "upper_mark_eV": -6.2}, "In 5s": {"electrons_per_atom": 1.3, "centre_eV": -5.56, "lower_mark_eV": -9.7, "upper_mark_eV": -2.5}, "In 5p": {"electrons_per_atom": 1.9, "centre_eV": null, "lower_mark_eV": null, "upper_mark_eV": -1.1}, "Te 5s": {"electrons_per_atom": 1.7, "centre_eV": -10.93, "lower_mark_eV": -11.9, "upper_mark_eV": -7.0}, "Te 5p": {"electrons_per_atom": 4.3, "centre_eV": -2.41, "lower_mark_eV": -5.2, "upper_mark_eV": -1.0}, "I 5p": {"electrons_per_atom": 5.5, "centre_eV": -2.33, "lower_mark_eV": -4.9, "upper_mark_eV": -1.1}}, "shares_within_0.3_eV_of_the_valence_band_top_percent": {"I 5p": 39, "Te 5p": 33, "In 5p": 10, "In 5s": 2, "Te 5s": 2, "Hg 5d": 1, "the rest": 13}, "shares_within_0.3_eV_of_the_conduction_band_bottom_percent": {"In 5s": 32, "Te 5p": 25, "I 5p": 7, "In 5p": 5, "Te 5s": 4, "the rest": 26}, "shares_of_the_highest_filled_state_percent": {"I 5p": 41, "Te 5p": 28, "In 5p": 12, "Te 5s": 3, "Hg 5d": 1, "the rest": 14}, "shares_of_the_lowest_empty_state_percent": {"In 5s": 39, "Te 5p": 29, "Te 5s": 8, "In 5p": 2, "I 5p": 2, "the rest": 20}}, "structure": {"cell": {"a": 4.311, "c": 9.062}, "sites": [["Hg", "1a", 0, 0, 0], ["In", "1a", 0, 0, 0.2934], ["Te", "1b", "1/3", "2/3", 0.4434], ["I", "1c", "2/3", "1/3", 0.8116]], "relaxed_in": "r²SCAN+rVV10", "starting_structure": "a calculated one from the Alexandria database"}, "ground_state": {"method": "r²SCAN+rVV10", "program": "our DFT code", "energy_above_hull_meV_per_atom": 23, "magnetic_order": "none"}, "notes_on_the_results": {"notes": ["Part of In 5p lies far down, among the s bands, which pull its lower mark down to −10.7 eV, and can pull its centre too, which comes out at −3.50 eV, so neither is given as a value."]}, "run_times": {"this_property": ["Our DFT code, r²SCAN+rVV10 single point with density of states (4 atoms, 147 k-points, 1,350-point k-mesh for the density of states): 66 s on 4 vCPUs (Intel Xeon)."]}}